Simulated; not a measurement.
{"material": "amorphous In₆Se₆₇S₂₇", "nominal_atomic_percent": {"In": 6.0, "S": 27.0, "Se": 67.0}, "how_its_cells_were_made": "A learned potential (a NEP) cooled 6 melts of about 100 atoms (starting temperature 1200 K) at 0.7 K/ps, under 0.3 GPa, and another, PET-MAD, annealed them. VASP, in r²SCAN+rVV10 without spin, then relaxed each glass's atoms and volume at 0 K. The melts were cooled under a load, which was chosen to bring six trial glasses near their measured densities. So fast a quench leaves more disorder than a real glass has, and the composition may really crystallise or unmix.", "cell": "Number 1 of 6. One cell's values scatter about the glass's.", "atoms_in_the_cell": {"In": 6, "S": 27, "Se": 67}, "structure": {"method": "A learned potential's quench, last relaxed in r²SCAN+rVV10 by our DFT code.", "cubic_cell_side_angstrom": 14.393, "positions_angstrom": {"In": [[4.95, 14.16, 2.9], [13.66, 9.03, 14.13], [6.11, 11.77, 6.84], [3.28, 10.4, 4.5], [2.05, 13.86, 5.95], [1.94, 12.63, 2.14]], "S": [[4.5, 4.9, 2.31], [1.68, 0.71, 8.08], [2.43, 3.25, 11.33], [4.04, 6.1, 10.27], [0.49, 8.99, 6.94], [6.53, 5.35, 5.61], [1.39, 10.19, 0.48], [14.29, 14.17, 8.49], [1.15, 7.53, 3.87], [6.11, 12.29, 9.33], [6.26, 1.9, 3.21], [7.87, 14.26, 1.13], [2.84, 8.88, 14.27], [8.78, 6.7, 12.98], [4.9, 1.33, 7.28], [7.05, 6.53, 4.18], [7.37, 1.01, 13.86], [12.34, 2.4, 11.57], [9.58, 11.24, 4.41], [8.72, 12.59, 0.29], [4.39, 10.39, 11.45], [11.29, 12.39, 8.22], [4.37, 11.68, 2.59], [8.19, 4.78, 13.58], [1.83, 4.29, 14.39], [0.73, 3.79, 5.92], [5.38, 6.6, 13.52]], "Se": [[1.79, 8.62, 8.68], [11.6, 10.55, 7.15], [8.34, 9.66, 9.22], [4.39, 3.46, 12.45], [0.66, 11.01, 3.89], [13.81, 13.94, 13.58], [8.08, 2.14, 8.7], [10.52, 0.88, 6.12], [7.18, 9.41, 6.45], [9.43, 11.63, 11.14], [3.42, 12.38, 10.74], [9.81, 5.47, 7.93], [6.91, 13.45, 4.95], [12.3, 8.4, 1.88], [2.48, 0.46, 3.57], [11.19, 4.9, 2.59], [11.69, 13.9, 2.98], [2.86, 9.0, 12.04], [10.31, 5.52, 5.51], [10.48, 13.67, 11.78], [14.05, 1.94, 5.48], [5.73, 14.22, 13.01], [10.21, 2.82, 11.58], [11.25, 3.65, 8.22], [7.56, 11.65, 3.53], [3.32, 7.85, 4.12], [9.82, 0.55, 3.91], [7.78, 13.24, 10.35], [1.6, 1.34, 11.87], [0.53, 1.61, 14.07], [13.75, 2.14, 3.07], [2.92, 3.82, 5.55], [12.32, 10.52, 12.42], [0.25, 7.08, 5.84], [2.81, 12.91, 14.08], [13.1, 9.47, 10.46], [13.78, 12.78, 1.18], [9.58, 13.57, 7.48], [10.15, 8.77, 8.17], [6.0, 2.46, 11.16], [6.07, 8.52, 14.28], [1.14, 12.1, 11.1], [13.41, 4.3, 8.82], [4.03, 8.8, 7.98], [6.47, 8.88, 4.19], [0.09, 7.08, 12.6], [6.94, 1.89, 6.63], [4.68, 6.53, 8.24], [14.31, 5.47, 14.3], [3.92, 3.28, 7.61], [9.95, 3.53, 13.88], [11.09, 11.53, 2.88], [3.47, 11.73, 6.73], [5.98, 6.63, 11.35], [10.73, 13.26, 14.09], [7.16, 4.06, 9.68], [11.29, 6.5, 0.89], [4.02, 0.46, 0.17], [0.35, 12.04, 8.87], [9.29, 7.34, 4.64], [14.24, 12.49, 5.55], [5.89, 3.32, 1.58], [13.53, 4.4, 2.85], [11.69, 7.76, 9.85], [13.25, 4.38, 11.19], [2.48, 4.06, 2.13], [8.38, 7.93, 0.36]]}}, "density": {"method": "The volume that VASP's r²SCAN+rVV10 gave after the learned potential's quench.", "known_error": "It was about 4% under the measured density in 32 chalcogenide glasses and films.", "g_per_cm3": 3.81}, "thermal_conductivity": {"method": "Calculated by the harmonic theory of Allen and Feldman, in r²SCAN+rVV10 without spin, by our plane-wave PAW DFT code. That relaxed the cell's atoms again at its volume, to 0.003 eV/Å, and found its force constants by perturbation theory, at 300 eV and Γ. They were interpolated to 4×4×4 wavevectors. The long-ranged forces of the Born charges are left out in this cell, where the filled and empty levels at that k-point, which may be a defect's, lie within 0.5 eV, and the levels there are smeared by 0.05 eV. A mode's diffusivity sums its couplings to the others by the heat flux, and we gave that sum's delta function a Gaussian's standard deviation of 0.38 meV, which is four spacings of the lower half of the modes. The modes have Bose–Einstein statistics, and the structure is frozen at every temperature. Anharmonicity, the long free paths of sound waves, any electrons' heat and a film's interfaces are left out.", "known_error": "It usually reads low, and it failed its check on changes. For about 35 chalcogenide glasses and films at room temperature, it gave a median of about 0.75 of the measured value, and 0.6 to 1.15 for eight in ten. Most bulk selenides read about 0.7, as did Ge₂Sb₂Te₅, the best-measured film, while one laboratory's films and two Te-rich glasses mostly read high. It followed the changes among bulk Ge–Ga–Se glasses, but among like tellurides it did worse than assuming none. Other temperatures are unchecked, and many such glasses soften or crystallise below 600 K.", "cautions": ["Some of these results are doubtful; see the notes after them."], "at_300_k_w_per_m_k": 0.137, "along_x_y_and_z_at_300_k_w_per_m_k": [0.152, 0.119, 0.14], "by_temperature_w_per_m_k": {"100 K": 0.129, "150 K": 0.134, "200 K": 0.136, "250 K": 0.137, "300 K": 0.137, "400 K": 0.138, "500 K": 0.138, "600 K": 0.138}, "notes_on_the_results": {"cautions": ["In this cell, some interpolated modes away from Γ are imaginary, and are left out."]}}, "run_times": ["r²SCAN+rVV10 relaxation, perturbation theory and Allen–Feldman sums in our DFT code (100 atoms): 1,009 s on 16 vCPUs (AMD EPYC)."]}